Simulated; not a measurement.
{"formula": "BaTeS3", "space_group": "Pnma", "property": "point defect", "of": {"defect": "Ba vacancy"}, "method": {"name": "r²SCAN+rVV10 supercell at one k-point, searched from several starting structures in PBEsol, corrected for its size, and set against HSE06's band edges", "program": "VASP 6.6.1, with our DFT code for the band edges and the permittivity, and pydefect 0.10.1 for the correction"}, "notes": ["Charges from +4 to −2 were calculated, in a supercell of 60 atoms whose images lie 10.2 Å apart. There, at one mean-value k-point, away from Γ, VASP relaxed 57 defect structures with PBEsol, and then, with r²SCAN+rVV10, the best at each charge that the defect held. A relaxation stops, often at its first step in the second functional, once it is predicted to gain under 4 meV more in the first or 8 meV in the second, and that gain is counted. One that runs out of steps may have up to 50 meV left. The size correction (after Kumagai and Oba) uses a static permittivity of 11.0 to 17.4 by axis.", "Only the nearest neighbours are listed, so longer bonds may be left out.", "The remaining notes are on the crystal's structure and ground state.", "The gap in r²SCAN+rVV10 is typically 20 to 30% too narrow, by our tests."], "caution": "Some of these results are doubtful; see the notes after them.", "values": {"stable_charges": null, "transition_levels": null, "formation_energy_with_fermi_level_at_valence_band_top_eV": null, "formation_energy_with_fermi_level_in_mid_gap_eV": null}, "structure": {"cell": {"a": 7.435, "b": 6.912, "c": 10.981}, "sites": [["Ba", "4c", 0.245, 0.25, 0.0869], ["Te", "4c", 0.4767, 0.25, 0.7552], ["S", "4c", 0.1309, 0.25, 0.5556], ["S", "8d", 0.1232, 0.514, 0.8416]], "relaxed_in": "r²SCAN+rVV10", "starting_structure": "a calculated one from the Materials Project"}, "ground_state": {"method": "r²SCAN+rVV10", "program": "our DFT code", "energy_above_hull_meV_per_atom": 0, "magnetic_order": "none"}, "notes_on_the_results": {"notes": ["The band edges are HSE06's, by our DFT code, 2.7 eV apart. Aligned by the mean electrostatic potential, HSE06's valence-band top lies 0.33 eV below r²SCAN+rVV10's, and its conduction-band bottom 0.25 eV above r²SCAN+rVV10's, whose gap is 2.11 eV with the supercell's settings. These values leave out spin–orbit coupling, which narrows the ground state's gap by 0.03 eV. Unless it is said below, a deep level stays put while those edges move, so its depth changes by that edge's shift.", "The defect's levels aren't settled, since at a charge of +3 the whole cell rearranged. Started from the same rearrangement, the perfect supercell gains nothing that matters in PBEsol, so the rearrangement is the defect's own, and reaches too far for this cell.", "The study goes on without counting those runs of the defect, so none of the numbers below is settled. As the Fermi level rises through the gap, the defect's charge goes from +4 to +2, then 0, then −2. (+4/+2) lies 0.08 eV above the valence-band top and 2.60 eV below the conduction-band bottom. It takes more than one electron at once (negative U), and there the charge +3 lies 0.50 eV higher. (+2/0) lies 0.70 eV above the valence-band top and 1.98 eV below the conduction-band bottom. It takes more than one electron at once (negative U), and there the charge +1 lies 0.17 eV higher. (0/−2) lies 0.98 eV above the valence-band top and 1.70 eV below the conduction-band bottom. It takes more than one electron at once (negative U), and there the charge −1 lies 0.23 eV higher with its hole self-trapped (and its self-interaction taken out).", "At a charge of −2, its 9 nearest S (at first 3.27 to 3.59 Å away) move about 0.15 Å outwards. At a charge of 0, one S atom nearby moves 1.5 Å towards the site, and then has 1 S at 2.01 Å. At a charge of +2, one S atom nearby moves 2.5 Å towards the site, and then has 2 S at 2.03 to 2.08 Å. At a charge of +4, one S atom nearby moves 3.2 Å, into the empty site, and then has 1 S at 2.00 Å, while one other S atom moves 1.7 Å towards the site, and 4 atoms have between them formed 3 S–S bonds of 2.00 to 2.48 Å.", "Formation energy, not settled: 0.98 eV with the Fermi level in mid-gap (0.14 eV at the valence-band top and −1.70 eV at the conduction-band bottom), under the conditions of growth that favour the defect most, with a chemical potential, counted from the element at 0 K, of −5.45 eV for Ba, in equilibrium with elemental S and elemental Te. Under the conditions that favour it least, it costs 0.83 eV more. Where the energy is below zero, the defect would form until it had moved the Fermi level.", "At a charge of +2 the defect can capture an electron from the conduction-band bottom, which frees 1.81 eV. Its luminescence isn't settled, since its levels aren't, so these numbers are only for information. The atoms then rearrange, by 25.1 amu^½ Å in mass-weighted distance, and give 1.16 eV to phonons, so the emission peaks at 0.66 eV. Of that relaxation, 0.08 eV is the correction for the cell's size, mostly for the ions' polarisation beyond it. The motion and its forces are only those within the cell. An atom moves by 1.5 Å or more, so that distance is too long if a like site lies nearer. By the forces that set off that motion, the phonons' mean energy is 13 meV, and so the Huang–Rhys factor is 88. That makes the band 0.29 eV wide at half its height in the cold, and 0.58 eV at 300 K. The two states' parabolas cross 0.09 eV up, which is the classical barrier to capture without light. Any error in HSE06's gap passes into these energies. This capture is at the level (+2/+1), 0.87 eV above the valence-band top and 1.81 eV below the conduction-band bottom. That isn't among the levels above, since the state at a charge of +1 misses being stable by 0.17 eV where it comes nearest. In that state, with one unpaired electron and 77% of the atoms' spin on two S, one S atom nearby moves 2.1 Å towards the site, and then has 1 S at 1.96 Å.", "At a charge of +4, +3 and +2 at least one starting structure didn't settle, or rearranged the whole cell, and is left out. At a charge of 0 or above, the vacancy's holes can bond the anions around it in many ways. So further starting structures brought those anions together, or moved one towards the empty site. The most promising new structures, if any, were also relaxed in r²SCAN+rVV10, and count where it finds them clearly lower. A still lower one isn't ruled out. That near the valence-band top, and at so high a charge, (+4/+2) may not lie in the gap at all, given the error of the correction for the cell's size.", "These further numbers aren't settled. Another state at a charge of +3 isn't counted, since the whole cell rearranged. If it is counted, then by r²SCAN+rVV10's own states, at +4, +3, +2, +1, 0, −1 and −2, without the trapped one, (+3/+2) lies 0.27 eV above the valence-band top."], "on_the_method": {"known_error": "This sort of defect wasn't checked systematically, but donors' levels deeper than 0.1 eV were 0.4 eV from measured ones on average, and anion vacancies' 0.6 eV; formation energies were 0.5 eV off for Schottky and Frenkel pairs, nearly all in halides, and a like calculation of neutral oxygen vacancies was 0.8 eV off."}}, "run_times": {"this_property": ["Our DFT code, r²SCAN single point, 2 runs (20 atoms): 11 s (24 k-points) and 19 s (72 k-points) on 4 vCPUs (AMD EPYC).", "Our DFT code, r²SCAN single point with band energies, 2 runs (20 atoms, 24 k-points): 7 s (bands at 16 k-points) and 10 s (bands at 44 k-points) on 16 vCPUs (AMD EPYC).", "Our DFT code, r²SCAN single point with band energies (20 atoms, 24 k-points, bands at 14 k-points): 16 s on 4 vCPUs (AMD EPYC).", "Our DFT code, HSE06 single point with band energies (20 atoms, 24 k-points, bands at 3 k-points): 2.4 min on 32 vCPUs (AMD EPYC).", "Our DFT code, r²SCAN single point with band energies (20 atoms, 54 k-points, bands at 4 k-points): 27 s on 4 vCPUs (AMD EPYC).", "Our DFT code, r²SCAN DFPT Γ-point phonons, permittivity and Born charges with their ground state (20 atoms, 36 k-points, 75-point k-mesh for the density and further k-points of its own for the field's response): 2.1 min on 16 vCPUs (AMD EPYC).", "Our DFT code, r²SCAN DFPT Γ-point phonons with their ground state (20 atoms, 96 k-points): 2.2 min on 16 vCPUs (AMD EPYC).", "pydefect, finite-size charge corrections, 59 runs: 2 to 6 s each on 4 vCPUs, summing to 2.5 min.", "Its runs, timed or not, include those on the perfect crystal, and any on an element, but not those behind its hull of competing phases."]}}